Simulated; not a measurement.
{"film": "amorphous Zn₂SiO₄", "guest": "Na", "charge": "+1", "method": "Plane-wave PAW DFT in our DFT code, at Γ, in fixed periodic cells with one added atom of the guest. Many starts were proposed by a learned potential, and r²SCAN found every structure here, with a cutoff of 330 eV, coarse grids and a held total spin. Energies are single points at those structures, with a free spin and the program's search for lower electronic states, in r²SCAN, r²SCAN+rVV10 and PBEsol at 570 eV, and in HSE06 and DD-PBE0 at 510 eV. (The cutoffs are smooth, and the program's warnings quote their upper ends, 10% higher.) Another method may prefer another site, spin or path than r²SCAN's. DD-PBE0 is PBE0 with 1/ε∞ of exact exchange, here 0.32. A full shell with a wide gap was tested for a magnetic state only in r²SCAN. There is no spin–orbit coupling, and no thermal or zero-point term. A cell's highest filled and lowest empty Kohn–Sham levels are given where they lie at the guest, shifted for its images, which can put them outside the gap.", "cells": "The film is modelled by 5 periodic cells, with no surface, which were chosen from 8 for a low energy and a wide gap. They were quenched from the melt, with springs to keep hot anions from pairing: 5 by the learned potential NEP89, under 1 GPa, at a median of about 8 K/ps. The learned potential PET-MAD-S 1.6 then annealed each briefly and kept whichever of 320 or more local disturbances lowered it, and r²SCAN+rVV10 relaxed it to zero stress. This record uses 2 of them.", "check_against_measurements": "This film and charge haven't been checked. In the method's main check, which it missed, singly charged ions' barriers in SiO₂ and As₂Se₃ were about a quarter too low. Six looser comparisons were from 56% too low to 31% too high, and four disputed or doubtful measurements were missed by factors of 2 to 9.", "known_errors": "Cells' barriers scatter by a median 21% of their mean. A missed chain leaves a barrier too high, and a missed site too low. Searched twice as hard from another seed, 11 barriers under 2.8 eV moved by a mean of 7% (37% at worst). Higher ones are usually too high: 11 moved by a mean of 12% (39% at worst), mostly downwards. The RPA, at r²SCAN's structures, differed from 113 full shells' barriers by a mean of 4%, and VASP's r²SCAN from 14 barriers by 1%. In cells four times as large, 9 barriers at charge +1 moved by a mean of 1.4%, and 3 other saddles weren't found again. Real films have rarer and deeper traps, and other defects, than a few small cells do.", "film_alone": {"atoms_in_a_cell": {"O": 64, "Si": 16, "Zn": 32}, "density_g_per_cm3": 4.56, "r²SCAN_permittivity_at_Γ_as_a_median_of_three_cells": {"static": 9.92, "optical": 3.15}, "gap_at_Γ_eV": {"r²SCAN": 2.85, "r²SCAN+rVV10": 2.79, "PBEsol": 2.27, "HSE06": 4.15, "DD-PBE0": 5.62}}, "definitions": "A cell's barrier is the highest top on the lowest chain of hops found that takes the guest from its lowest site to a site at least 10 Å away, and counts from the lowest site. The search, in r²SCAN, pulled the guest from the low sites in many directions, ran elastic bands between some of them, converged the saddles that mattered, and relaxed to both sides of each. The other methods were run only at the first site and r²SCAN's one or two highest tops, so they can miss their own highest. It's that atom's own barrier, with no field and no other defect. The charge is the whole cell's, and the barrier has no correction for its images. The film's strain energy is that of its atoms as they stand, with the guest taken away, over the untouched film. Its lasting change compares the last site with the first, each emptied and relaxed. Two of the film's atoms count as bonded up to 0.33 Å over their covalent radii's sum, unless both are Si, Ge, B or P and they share two or more N, O or C neighbours. A bond is listed as broken or made only if their distance also changes by over 0.5 Å, and a metal's contacts with metals, Si or Ge aren't listed.", "this_charge's_mean_energy_over_the_stablest_at_mid-gap_eV": {"r²SCAN": 0.0, "HSE06": 0.0}, "methods_spread_percent_of_r²SCAN's": 8, "methods_agree_on_the_cells'_order": true, "rates": {"about": "log₁₀ of the rate a second of such a move, from each method's mean barrier, with an assumed prefactor of 10¹³ a second, no field, and the film and the charge unchanged. An error of 0.2 eV is 1.5 powers of ten at 400 °C.", "100 °C": {"r²SCAN": -13.3, "r²SCAN+rVV10": -13.2, "PBEsol": -11.6, "HSE06": -13.7, "DD-PBE0": -13.7, "r²SCAN's_slowest_and_fastest_cells": [-19.9, -6.7]}, "400 °C": {"r²SCAN": -1.6, "r²SCAN+rVV10": -1.5, "PBEsol": -0.6, "HSE06": -1.8, "DD-PBE0": -1.8, "r²SCAN's_slowest_and_fastest_cells": [-5.3, 2.1]}}, "by_cell": {"cell 1": {"search": "187 pulls and 9 bands met 63 sites and 15 converged saddles, in 6,109 force calls, of which the last 3,572 gained little or nothing.", "r²SCAN": {"lowest_site": {"film's_bonds_changed": {"broken": {"Zn–O": 8, "Si–O": 1}, "made": {"Zn–O": 5, "Si–O": 1}}, "neighbours_Å": "O 2.29, O 2.49, O 2.50, O 2.57, O 2.61, O 2.69", "guest's_Bader_charge_e": 0.9, "cell's_moment_μB": 0, "film's_strain_energy_eV": 0.76, "atoms_within_3.6_Å_of_the_guest_xyz": "O 1.31 1.41 -1.24; O -2.38 0.23 0.67; O -0.29 -1.26 2.14; O 2.31 -0.97 0.58; O -1.10 0.57 -2.30; O 0.53 -2.63 -0.15; Si 2.03 -2.09 -0.54; Zn -2.66 0.23 -1.31; O -1.00 1.64 2.43; Si -2.22 1.72 1.33; Zn 1.70 -1.28 2.40; O 2.07 -1.51 -2.04; O -1.92 2.71 0.06; Zn 2.41 0.36 -2.46"}, "highest_top": {"distance_from_the_lowest_site_Å": 8.9, "film's_bonds_changed_since_then": {"broken": {"Zn–O": 4}, "made": {"Zn–O": 4}}, "neighbours_Å": "O 2.09, O 2.17, O 2.22, O 2.29, Zn 2.48, Zn 2.64, O 2.68", "guest's_Bader_charge_e": 0.86, "cell's_moment_μB": 0, "film's_strain_energy_eV": 1.85, "atoms_within_3.6_Å_of_the_guest_xyz": "O -1.30 -1.33 -0.94; O 1.79 0.36 1.19; O 0.14 1.50 -1.63; O -0.71 1.02 1.92; Zn 0.39 -0.52 2.39; Zn 1.03 2.17 1.08; Zn -0.82 -0.26 -2.53; O 0.40 -2.24 1.42; Zn -0.10 -3.08 -0.44; Si -2.78 -1.40 -0.28; Si 1.72 1.91 -1.81; O -2.54 -1.93 1.22; O 2.67 0.63 -2.06; O -3.46 0.05 -0.21; O 2.31 2.58 -0.46"}, "hops": [{"top_eV": 2.4, "neighbours_at_the_top_Å": "O 2.13, O 2.23, O 2.26, O 2.27, O 2.35, Si 2.54, Zn 2.70", "next_site_eV": 1.55, "neighbours_there_Å": "O 2.22, O 2.23, O 2.26, O 2.26, O 2.40, O 2.58, Zn 2.80", "guest_moves_Å": 7.4, "film's_largest_move_Å": 0.5, "lesser_sites_passed": 1}, {"top_eV": 2.44, "neighbours_at_the_top_Å": "O 2.09, O 2.17, O 2.22, O 2.29, Zn 2.48, Zn 2.64, O 2.68", "next_site_eV": 1.4, "neighbours_there_Å": "O 2.20, O 2.35, O 2.43, O 2.46, O 2.48, O 2.53, Zn 2.75, Zn 2.83", "guest_moves_Å": 3.8, "film's_largest_move_Å": 0.8, "lesser_sites_passed": 1}], "film's_bonds_changed_at_the_end": {"broken": {"Zn–O": 2}, "made": {"Zn–O": 4}}, "lasting_change_in_the_film_eV": -0.05}}, "cell 2": {"search": "7 paths that a learned potential proposed, 417 pulls and 27 bands met 203 sites and 71 converged saddles, in 16,421 force calls, of which the last 4,116 gained little or nothing.", "r²SCAN": {"lowest_site": {"film's_bonds_changed": {"broken": {"Zn–O": 26}, "made": {"Zn–O": 20}}, "neighbours_Å": "O 2.17, O 2.28, O 2.30, O 2.50, O 2.51, O 2.69, Zn 3.37", "guest's_Bader_charge_e": 0.88, "cell's_moment_μB": 0, "film's_strain_energy_eV": -0.4}, "highest_top": {"distance_from_the_lowest_site_Å": 3.7, "film's_bonds_changed_since_then": {"broken": {"Zn–O": 7}, "made": {"Zn–O": 6}}, "neighbours_Å": "O 2.11, O 2.12, O 2.32, O 2.36, Zn 2.87", "guest's_Bader_charge_e": 0.87, "cell's_moment_μB": 0, "film's_strain_energy_eV": 0.38, "atoms_within_3.6_Å_of_the_guest_xyz": "O 0.75 1.62 1.12; O 0.37 -2.09 0.05; O -1.84 -1.02 -0.99; O -0.21 2.00 -1.24; Si -0.25 2.58 0.31; Si -0.88 -2.34 -0.93; Zn -1.43 0.64 -2.41; O -1.82 2.36 0.76; O 2.38 0.71 -1.82; Zn 2.46 1.05 1.72; Zn 2.05 -2.34 0.95; Zn 1.87 2.56 -1.37; O 2.37 -0.92 2.41; O 0.42 0.41 -3.52"}, "hops": [{"top_eV": 0.95, "neighbours_at_the_top_Å": "O 2.35, O 2.36, O 2.44, O 2.46, O 2.56, O 2.64, O 2.68, O 2.73", "next_site_eV": 0.7, "neighbours_there_Å": "O 2.27, O 2.28, O 2.28, O 2.43, O 2.51, O 2.73, O 2.81", "guest_moves_Å": 2.4, "film's_largest_move_Å": 2.4, "lesser_sites_passed": 2}, {"neighbours_at_the_top_Å": "O 2.11, O 2.12, O 2.32, O 2.36, Zn 2.87", "next_site_eV": 0.16, "neighbours_there_Å": "O 2.27, O 2.35, O 2.37, O 2.41, O 2.45, O 2.52, O 2.90", "guest_moves_Å": 3.4, "film's_largest_move_Å": 1.2, "lesser_sites_passed": 3}, {"top_eV": 1.28, "neighbours_at_the_top_Å": "O 2.09, O 2.23, O 2.24, O 2.46, Zn 2.62, O 2.63, Zn 2.69, O 2.71, O 2.83", "next_site_eV": 0.93, "neighbours_there_Å": "O 2.10, O 2.12, O 2.18, O 2.20, O 2.52", "guest_moves_Å": 3.8, "film's_largest_move_Å": 0.5, "lesser_sites_passed": 1}, {"top_eV": 1.15, "neighbours_at_the_top_Å": "O 2.11, O 2.12, O 2.19, O 2.22, O 2.45", "next_site_eV": 0.67, "neighbours_there_Å": "O 2.16, O 2.17, O 2.20, O 2.39, O 2.72", "guest_moves_Å": 0.6, "film's_largest_move_Å": 1.5, "lesser_sites_passed": 3}, {"top_eV": 1.12, "neighbours_at_the_top_Å": "O 2.13, O 2.37, O 2.38, O 2.48, O 2.53, O 2.63, O 2.83", "next_site_eV": 0.89, "neighbours_there_Å": "O 2.14, O 2.34, O 2.34, O 2.38, O 2.54, O 2.71, O 2.82", "guest_moves_Å": 3.1, "film's_largest_move_Å": 1.4, "lesser_sites_passed": 3}, {"top_eV": 1.26, "neighbours_at_the_top_Å": "O 2.11, O 2.17, O 2.46, O 2.57, O 2.65", "next_site_eV": 1.24, "neighbours_there_Å": "O 2.11, O 2.18, O 2.34, O 2.36, O 2.65, Zn 3.35", "guest_moves_Å": 1.6, "film's_largest_move_Å": 0.4}], "film's_bonds_changed_at_the_end": {"broken": {"Zn–O": 4}, "made": {"Zn–O": 5}}, "lasting_change_in_the_film_eV": -0.25}}}, "run_times": ["further relaxations at one charge, in r²SCAN at the searches' cutoff, in our DFT code, 2 runs (113 atoms): 1,073 to 1,175 s each on 8 vCPUs (AMD EPYC).", "a stretch of the search for hops, in r²SCAN at the searches' cutoff, in our DFT code, 6 runs (113 atoms): 1,725 to 7,385 s each on 8 vCPUs (AMD EPYC, Intel Xeon).", "single points in r²SCAN, with the search for lower states, in our DFT code, 7 runs (112 to 113 atoms): 154 to 525 s each on 8 vCPUs (AMD EPYC, AMD EPYC 9755, Intel Xeon).", "single points in r²SCAN, then r²SCAN+rVV10, then PBEsol, with the search for lower states, in our DFT code, 6 runs (113 atoms): 70 to 391 s each on 8 vCPUs (AMD EPYC, AMD EPYC 9755, Intel Xeon).", "single points in HSE06, then DD-PBE0, with the search for lower states, in our DFT code, 3 runs (113 atoms): 13 to 17 s each on one H200.", "relaxations of the film with the guest taken out, in r²SCAN at the searches' cutoff, in our DFT code, 2 runs (112 atoms): 108 to 851 s each on 4 vCPUs (AMD EPYC, Intel Xeon).", "single point with r²SCAN, then the RPA, in our DFT code, 3 runs (113 atoms): 31 to 32 s each on one H200.", "searches for saddles and their ends with a learned potential, and not DFT, 2 runs (113 atoms): 538 to 576 s each on one shared H100.", "saddles from proposed paths, in r²SCAN at the searches' cutoff, in our DFT code (113 atoms): 3,934 s on 8 vCPUs (AMD EPYC).", "a stretch of the search for hops, in r²SCAN at the searches' cutoff, in our DFT code, 2 runs (113 atoms): 6,831 to 7,450 s each on 16 vCPUs (AMD EPYC, Intel Xeon).", "bands that could complete a lower chain, in r²SCAN at the searches' cutoff, in our DFT code (113 atoms): 49 s on one H100.", "single points in HSE06, then DD-PBE0, with the search for lower states, in our DFT code, 2 runs (113 atoms): 14 s each on one H100.", "single points in HSE06, then DD-PBE0, with the search for lower states, in our DFT code (113 atoms): 381 s on 16 vCPUs (Intel Xeon)."]}